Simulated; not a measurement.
{"formula": "WP2", "space_group": "C2/m", "property": "electron–phonon coupling and superconductivity", "method": {"name": "Harmonic phonons and their coupling to the electrons by linear response in r²SCAN, without spin–orbit coupling, and then the isotropic Eliashberg equations, with an assumed μ* of 0.13, the conventional value (arXiv:cond-mat/9604124), which we take at the phonons' root mean square energy", "program": "dft", "known_error": "In our tests on 39 superconductors it gave 0.3 to 5.5 times the measured transition temperature, and typically 1.3 times, on 20 its λ was typically 1.5 times the value inferred from experiment, and a few metals that hardly superconduct, or don't, got transitions of up to 12 K."}, "notes": ["The mesh of phonons stands for a supercell 13 Å wide. The electrons' smearing of 0.4 eV, with which the phonons were calculated, can hide a weak charge-density wave. For the sums over the Fermi surface, the phonons and their coupling were interpolated onto a much denser mesh.", "Spin–orbit coupling is left out, which may matter with W.", "A transition temperature of zero means that none was found down to 0.1 K.", "Our own script gets the gap at 0 K, which is Δ and not 2Δ, from the isotropic transition by Mitrović's fit, the coherence length from that gap, and the penetration depth from λ and the plasma energy, as means over directions for a crystal without defects.", "The remaining notes are on the crystal's structure and ground state.", "A real form can lie above another if it is made at high pressure or temperature. DFT can also misrank two forms, as r²SCAN puts rutile above anatase, and hcp Co above bcc."], "caution": "Some of these results are doubtful; see the notes after them.", "structure": {"cell": {"a": 8.483, "b": 3.19, "c": 7.476, "beta": 119.28}, "sites": [["W", "4i", 0.158, 0, 0.2067], ["P", "4i", 0.1385, 0, 0.5252], ["P", "4i", 0.4, 0, 0.0991]], "relaxed_in": "r²SCAN", "starting_structure": "a measured one from the Crystallography Open Database"}, "values": {"electron_phonon_coupling_lambda": 0.37, "lambda_by_the_element_that_moves": {"W": 0.18, "P": 0.2}, "three_lowest_branches_share_of_lambda_percent": 29, "most_strongly_coupled_share_of_the_zone_that_gives_half_of_lambda_percent": 30, "superconducting_temperature_K": 0.24, "superconducting_temperature_at_other_mu_star_K": {"0.10": 0.68, "0.16": 0}, "superconducting_temperature_anisotropic_K": 0.25, "superconducting_temperature_by_mcmillans_formula_K": 0.28, "superconducting_temperature_by_allen_and_dynes_formula_K": 0.29, "superconducting_gap_meV": 0.037, "london_penetration_depth_nm": 79, "coherence_length_nm": 1800, "sommerfeld_coefficient_with_phonon_enhancement_mJ_per_K2_per_mol_of_formula_units": 2.3, "states_of_both_spins_at_fermi_level_per_eV_per_atom": 0.24, "plasma_energy_eV": 2.9, "root_mean_square_fermi_speed_1e6_m_per_s": 0.45, "coupling_weighted_logarithmic_mean_phonon_energy_meV": 24, "coupling_weighted_root_mean_square_phonon_energy_meV": 29, "lambda_times_mean_square_phonon_energy_meV2": 320, "phonon_energy_below_which_half_of_lambda_lies_meV": 26, "highest_phonon_energy_meV": 61}, "measured": ["Measured on WP2 (Cmc21): Sommerfeld coefficient 0.5 mJ/(K² mol of atoms) (at low temperatures, by heat capacity, on single crystals)."], "ground_state": {"method": "r²SCAN", "program": "dft", "energy_above_hull_meV_per_atom": 36, "magnetic_order": "none"}, "notes_on_the_results": {"notes": ["The density of states is averaged over much less than 0.1 eV, and a mean over that range differs from it.", "The anisotropic transition temperature is from equations that let the gap vary over the Fermi surface, and follow the density of states away from the Fermi level. At a quarter of that temperature, the middle 90% of the states at the Fermi level have gaps of 0.027 to 0.047 meV, a spread of 56% of their mean. With a transition under 1 K, that spread is unsure, and isn't among the values.", "With an eighth of the points on the mesh for the Fermi surface, λ comes out within 1%, and the transition within 0.1 K. The full mesh's density of states is within 3% of the converged one. The phonons' own mesh wasn't refined. At q = (0, 0, 0.5), q = (0.5, 0.5, −0.5) and q = (1, 0, −0.5) in the reciprocal axes of the cell that is given, where a distortion would double the primitive cell, the phonons are merely interpolated, so an instability there could be missed.", "The remaining notes are on the crystal's structure and ground state.", "The crystal lies 36 meV per atom above another structure of this formula, one from our own calculations in space group P-6m2."]}, "run_times": {"this_property": ["r²SCAN single point, 2 runs (6 atoms): 5 s (108 k-points) and 18 s (1,080 k-points) on 4 vCPUs (Intel Xeon).", "r²SCAN relaxation (6 atoms, 480 k-points, 5 steps): 13 s on 16 vCPUs (Intel Xeon).", "r²SCAN DFPT electron–phonon coupling with its ground state, Boltzmann resistivity and Eliashberg equations (6 atoms, 648 k-points, 24-point q-mesh, 12,288-point fine k- and q-mesh): 15 min on 60 vCPUs (Intel Xeon).", "Together these used 15 vCPU-hours."]}}